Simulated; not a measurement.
{"formula": "LaCrSb3", "space_group": "Pbcm", "property": "surface energy and work function", "of": {"face": "(1 0 0)", "terminations": ["1.5 Sb (out of 2 Sb), with La at 2.55 Å beneath it as cut", "0.5 Sb (out of 2 Sb), with La at 2.54 Å beneath it as cut"]}, "method": {"name": "r²SCAN+rVV10 on a slab", "program": "dft", "known_error": "In our r²SCAN tests on four faces of Fe and Ni, work functions were 0.25 to 1.0 eV too low, and Fe's mean surface energy matched measurement; other magnets' are untested."}, "notes": ["The slab was started in the crystal's magnetic order, and no other was tried at the face.", "The surface stress is rough: in our test on one face of a metal, it went from 0.8 to 1.9 N/m with the mesh and the thickness.", "The moments are sizes, for each element's outermost atoms, however deep those lie. Each is within a sphere whose radius is about 0.4 of its atom's shortest bond, so a change in that bond at the face changes the value by that alone.", "The cut shares one plane's atoms unevenly between the two sides, and a face that ends in a whole plane can have very different values.", "The cut breaks 20.7 La–Sb (3.36 to 3.39 Å) and 7.8 Sb–Sb (3.09 to 3.12 Å) bonds per nm², for the two new faces together.", "The slab's two sides differ, so its energy and stress are their means, and any pair of numbers is in the order of the terminations.", "The slab is bare and stoichiometric. A learned potential (PET-OMat) chose its cut and starting positions, from which r²SCAN+rVV10 relaxed it, with its middle held. A reconstruction may have been missed, and no other thickness was tried.", "The values leave out spin–orbit coupling.", "The remaining notes are on the crystal's structure and ground state.", "r²SCAN puts the magnetic metals Cr, Fe and Co too low in energy beside many of their compounds, so one that has been made can seem unstable, most of all where that element is among its competing phases.", "r²SCAN+rVV10 can give a metal moments that are too large, or that the real one lacks, and can choose the wrong order."], "caution": "Some of these results are doubtful; see the notes after them.", "structure": {"cell": {"a": 13.405, "b": 6.248, "c": 6.183}, "sites": [["La", "4d", 0.1904, 0.004, 0.25], ["Cr", "4c", 0.5901, 0.25, 0], ["Sb", "4c", 0.9987, 0.25, 0], ["Sb", "4d", 0.2814, 0.5006, 0.25], ["Sb", "4d", 0.4356, 0.1083, 0.25]], "relaxed_in": "r²SCAN+rVV10", "starting_structure": "a calculated one from the Materials Project", "slab": {"atoms": 40, "thickness_A": 13.4, "surface_cell": {"a": 6.25, "b": 12.37, "gamma": 90.0}}}, "values": {"mean_surface_energy_J_per_m2": 1.03, "work_function_eV": [5.05, 3.74], "mean_tensile_surface_stress_averaged_over_directions_N_per_m": 0.3, "outer_atoms_move_out_from_slab_middle_A": [{"Sb": {"least": -0.87, "greatest": 0.07}}, {"Sb": -0.96}], "moment_within_spheres_of_topmost_atoms_μB": [{"Cr": 3.17}, {"Cr": 3.21}], "their_moment_within_spheres_in_the_crystal_μB": [{"Cr": 3.17}, {"Cr": 3.17}]}, "ground_state": {"method": "r²SCAN+rVV10", "program": "dft", "energy_above_hull_meV_per_atom": 25, "magnetic_order": "antiferromagnetic"}, "notes_on_the_results": {"notes": ["Relaxing forms new Sb–Sb bonds of 2.79 Å in place of severed ones.", "It moves Sb atoms by up to 2.4 Å, so the values are of a face that has rearranged, and may no longer end as it was cut.", "The remaining notes are on the crystal's structure and ground state.", "In its magnetic order, a distortion shifts atoms by up to 0.08 Å, which is averaged out in the structure that is given."]}, "run_times": {"this_property": ["The learned potential PET-OMat, first guess at the structure, which DFT may not use (40 atoms): 8 s on 4 vCPUs (Intel Xeon).", "The learned potential PET-OMat, screening and relaxations of candidate slabs, 3 runs (at most 96 atoms): from 75 s (1 face) to 3.9 min (6 faces) on 16 vCPUs (AMD EPYC), summing to 6.8 min.", "r²SCAN+rVV10 relaxation in a fixed cell, 4 runs (80 atoms, 9 k-points, spin-polarised, cell with vacuum): from 4.2 min (6 steps) to 6.2 min (10 steps) on 32 vCPUs, summing to 22 min.", "r²SCAN+rVV10 relaxation in a fixed cell (40 atoms, 18 k-points, spin-polarised, cell with vacuum, 6 steps): 4.0 min on 16 vCPUs (AMD EPYC).", "r²SCAN+rVV10 single point, 4 runs (80 atoms, 25 k-points, spin-polarised, cell with vacuum): 2.9 to 6.6 min each on 32 vCPUs, summing to 18 min.", "r²SCAN+rVV10 single point, 4 runs (40 atoms, spin-polarised): from 3.2 min (275 k-points) to 5.7 min (45 k-points, cell with vacuum) on 16 vCPUs (AMD EPYC), summing to 18 min.", "Together these used 29 vCPU-hours.", "These runs were for 5 cuts of its faces together."]}}